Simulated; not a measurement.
{"material": "amorphous SiO₂/largely crystalline HfO₂ with an oxide layer of 75% Gd and 25% Dy", "family": "dipole layers between amorphous silica and largely crystalline hafnia", "design": {"dopant": "Dy", "codopant": "Gd", "share": 75}, "added_cations_1e14_per_cm2": {"Dy": 1.81, "Gd": 5.44}, "method": "Learned potentials made this structure. NEP89 quenched the two films, and PET-MAD relaxed them, and then, with every mass set to 25 u, melted the middle of the stack at 5000 K, held it at 3200 K for 4.5 ps, cooled it to 1400 K in 9 ps and then to 100 K, and relaxed it. r²SCAN in VASP at 420 eV (PAW, Γ point, dipole correction) then relaxed it for up to 12 steps, towards 0.12 eV/Å. Atoms tagged 0 stayed where the potentials put them, and those tagged 2 moved as one body. A threshold shift is the vacuum step of a blank, which is the same stack with a layer of HfO₂, less this stack's. The learned potential is poor for open 4f shells, so it melted Y in place of Dy, and only the DFT relaxation tells the two apart. There Dy is trivalent, with its 4f electrons held in the core, so their levels are left out of the gap. The learned potential is poor for open 4f shells, so it melted Y in place of Gd, and only the DFT relaxation tells the two apart. There Gd is trivalent, with its 4f electrons held in the core, so their levels are left out of the gap. Our DFT code has no PAW file of Eu, Gd or Yb with 4f in the core, so VASP calculated these cells. The undoped ones are our DFT code's.", "check_against_measurements": "This method missed its check: for six elements, differences between mean shifts were 0.32 V off, where 0.25 was allowed and predicting no change gives 0.44. That supports a large change's direction, and not its size. The other quantities are unchecked. Measured with Dy alone, in other stacks: about −0.25 V from a 1 nm cap, of which an unknown share reached the interface (Van Elshocht et al., Journal of Vacuum Science and Technology B 27, 209, 2009). Measured with Gd alone, in other stacks: about −0.35 V from a cap of unknown dose, though +0.11 V without the gate's silicon overlayer (Caraveo-Frescas et al., Applied Physics Letters, 2012).", "limits": "There is no silicon channel, gate metal or fixed charge, and the layer was put at the interface by hand. The potentials have no explicit long-range electrostatics. PET-MAD's energies favour large dipoles more than r²SCAN's do, so it probably exaggerates differences between layers. The slab's free faces can set its gap. The melt's height is fixed by an assumed volume for each oxide, which the added thickness mostly repeats.", "note": "This is one small glass. Its step scatters from glass to glass by 0.6 to 1.2 V, depending on the layer, so only the mean of many is a prediction. A state's shares are of its weight inside VASP's PAW spheres, and another division would give other shares.", "caution": "Some of these results are doubtful; see the notes after them.", "zero_of_the_shifts": "The blank only adds HfO₂ to HfO₂, which should shift nothing, yet its vacuum step lies 0.26 ± 0.05 V from that of the stack with no layer, for an unknown cause. So the zero of these shifts is unsure by about that much, and those from the blank were mostly more negative than the measured ones.", "threshold_shift_of_all_cells_V": {"mean": -0.475, "standard_error": 0.069, "cells": 128, "mean_from_the_stack_with_no_layer": -0.21}, "r2SCAN": {"vacuum_step_hafnia_less_silica_eV": -1.17, "slab_gap_eV": 3.596, "highest_filled_state_shares": {"Si": 0.01, "O": 0.95, "Hf": 0.0, "Dy": 0.04, "Gd": 0.01}, "lowest_empty_state_shares": {"Si": 0.02, "O": 0.23, "Hf": 0.15, "Dy": 0.24, "Gd": 0.36}, "threshold_shift_V": -0.226, "largest_force_left_eV_per_angstrom": 0.22, "dopants": {"Dy": {"effective_coordination_number": 4.32, "oxygen_bond_angstrom": 2.184, "share_of_its_oxygens_on_Si": 0.56, "share_of_its_oxygens_on_Hf": 0.22}, "Gd": {"effective_coordination_number": 5.18, "oxygen_bond_angstrom": 2.26, "share_of_its_oxygens_on_Si": 0.27, "share_of_its_oxygens_on_Hf": 0.5}}, "Si_O_Si_bridges": 44, "oxygens_on_one_Si": 8, "O_O_bonds": 0}, "structure_from_the_learned_potentials": {"cell_angstrom": [10.5, 10.5, 29.0], "elements": "Si O O Si O O O O O O O O O O Si O O O O Si O Si O Si O O O Si O O Si O Si Si O O O O O Si O O Si Si Si Si Si O O O O O O Si Si O O O Si Si Si Si O O O O O O Si Si O O O O Hf O O Hf Hf O O Hf O O O O O Hf Hf O O Hf Hf O O Hf O O O O O Hf O O O Hf Hf Hf O O Hf O O O Hf O O O O O O O O Hf O Hf Hf Hf Hf O O O O O O O O Hf Hf Hf Hf O O O O O O O Dy O Gd Gd Gd O Gd Gd Gd Dy O O O O O O", "tags": "10011111001101001000000010101101100110010001010000011001001111001111100122122122222111111222112121112121222112121222112211221121211122121222111111111111111111111111", "positions_angstrom": [[5.403, 5.104, 9.784], [6.033, 1.217, 6.167], [3.886, 8.082, 8.483], [3.931, 2.6, 11.008], [1.857, 0.792, 13.951], [10.377, 7.083, 11.426], [9.761, 0.691, 9.86], [6.634, 4.126, 10.219], [4.447, 2.524, 7.893], [1.002, 2.716, 5.13], [2.526, 7.835, 14.459], [8.635, 2.602, 11.477], [8.086, 0.843, 7.852], [1.581, 8.046, 9.7], [3.244, 1.565, 8.423], [6.092, 9.52, 7.699], [0.588, 4.572, 12.107], [9.304, 9.105, 7.901], [6.905, 5.936, 5.895], [1.547, 9.244, 5.734], [5.449, 5.414, 8.146], [9.769, 4.477, 8.362], [0.288, 3.91, 7.262], [2.596, 6.413, 5.857], [5.011, 1.349, 11.377], [10.462, 9.365, 5.454], [8.031, 9.393, 10.144], [6.982, 0.121, 6.869], [4.635, 6.474, 13.235], [4.256, 4.057, 10.321], [2.14, 1.703, 5.745], [8.701, 5.176, 11.145], [5.555, 7.323, 12.128], [4.805, 9.402, 8.67], [7.857, 9.764, 5.801], [8.868, 3.385, 9.101], [2.452, 7.092, 11.99], [8.753, 5.523, 7.672], [1.642, 5.239, 5.259], [2.996, 6.661, 13.483], [5.622, 3.816, 5.994], [9.032, 7.354, 5.838], [8.516, 5.862, 6.108], [9.543, 1.249, 11.372], [4.952, 2.414, 6.343], [1.6, 0.201, 12.49], [9.152, 8.893, 6.266], [4.192, 6.049, 5.837], [2.104, 0.169, 5.193], [2.278, 7.878, 5.152], [9.487, 4.816, 5.247], [2.877, 1.96, 9.938], [0.782, 9.29, 12.086], [5.515, 5.344, 6.51], [2.284, 7.912, 8.234], [5.219, 9.611, 10.167], [2.138, 6.531, 7.412], [2.01, 1.713, 7.381], [8.74, 10.229, 8.977], [1.285, 7.929, 11.278], [10.292, 5.451, 11.075], [8.162, 3.796, 10.501], [3.814, 0.082, 8.261], [1.738, 9.137, 7.337], [0.184, 5.228, 9.506], [0.629, 1.446, 11.9], [5.32, 6.497, 10.673], [2.984, 10.335, 11.709], [4.596, 10.228, 11.506], [0.465, 4.179, 5.672], [3.65, 2.209, 5.395], [5.08, 8.943, 12.434], [7.337, 10.093, 23.804], [2.089, 3.082, 23.821], [7.564, 8.332, 19.665], [2.09, 10.086, 23.809], [4.533, 6.578, 23.87], [2.41, 8.343, 19.866], [5.962, 3.082, 22.33], [9.777, 3.085, 23.867], [7.337, 3.089, 23.797], [0.717, 10.087, 22.337], [9.778, 6.589, 23.861], [8.742, 6.647, 19.828], [0.737, 6.642, 16.506], [1.14, 1.418, 18.226], [3.74, 1.585, 18.052], [5.015, 3.092, 18.625], [7.658, 4.879, 19.697], [2.089, 6.589, 23.82], [4.533, 3.076, 23.865], [0.719, 3.088, 22.346], [2.395, 4.774, 19.807], [8.746, 3.07, 19.96], [10.102, 4.836, 22.052], [2.043, 8.384, 16.316], [2.125, 8.334, 21.857], [1.016, 10.143, 20.171], [6.301, 10.063, 20.087], [6.238, 8.036, 18.008], [7.374, 8.336, 21.852], [10.336, 6.532, 18.362], [10.1, 8.338, 22.046], [8.794, 9.992, 19.76], [2.128, 4.839, 21.864], [8.632, 8.337, 23.434], [3.381, 1.329, 23.442], [7.657, 1.256, 19.676], [3.534, 6.623, 19.895], [7.375, 4.844, 21.848], [2.498, 1.267, 19.73], [4.532, 10.079, 23.868], [1.165, 8.354, 18.343], [9.778, 10.087, 23.86], [8.628, 1.337, 23.431], [7.372, 1.337, 21.846], [0.628, 9.962, 16.43], [6.211, 6.576, 20.185], [10.101, 1.34, 22.047], [4.846, 1.33, 22.046], [3.538, 9.932, 19.557], [6.236, 3.156, 20.235], [4.851, 4.833, 22.055], [3.381, 8.328, 23.443], [1.098, 4.693, 18.262], [4.933, 6.442, 18.439], [8.629, 4.836, 23.435], [10.349, 10.127, 18.334], [5.963, 10.082, 22.335], [0.974, 3.085, 20.211], [9.137, 1.354, 18.077], [0.978, 6.503, 20.157], [2.125, 1.341, 21.858], [4.849, 8.33, 22.052], [3.714, 4.683, 18.134], [7.339, 6.588, 23.814], [6.776, 10.122, 16.212], [0.72, 6.587, 22.343], [5.968, 6.583, 22.34], [3.384, 4.83, 23.448], [10.199, 3.073, 18.571], [6.241, 4.838, 18.177], [8.411, 9.04, 14.328], [3.55, 3.056, 20.104], [3.394, 2.958, 12.486], [3.608, 3.086, 15.579], [2.587, 5.212, 14.091], [7.08, 7.244, 12.518], [7.676, 8.262, 16.111], [9.052, 8.286, 17.85], [7.828, 0.704, 14.627], [4.882, 3.559, 14.047], [5.133, 10.234, 17.798], [9.11, 4.813, 18.132], [2.209, 4.876, 16.325], [2.233, 1.265, 16.182], [1.431, 3.229, 13.503], [8.645, 8.653, 12.134], [3.395, 9.881, 16.473], [8.837, 0.355, 12.511], [0.918, 3.174, 15.663], [3.556, 7.173, 17.149], [6.353, 1.595, 18.193], [6.468, 2.265, 14.261]]}, "structure_after_r2SCAN": {"cell_angstrom": [10.5, 10.5, 29.0], "elements": "Si O O Si O O O O O O O O O O Si O O O O Si O Si O Si O O O Si O O Si O Si Si O O O O O Si O O Si Si Si Si Si O O O O O O Si Si O O O Si Si Si Si O O O O O O Si Si O O O O Hf O O Hf Hf O O Hf O O O O O Hf Hf O O Hf Hf O O Hf O O O O O Hf O O O Hf Hf Hf O O Hf O O O Hf O O O O O O O O Hf O Hf Hf Hf Hf O O O O O O O O Hf Hf Hf Hf O O O O O O O Dy O Gd Gd Gd O Gd Gd Gd Dy O O O O O O", "tags": "10011111001101001000000010101101100110010001010000011001001111001111100122122122222111111222112121112121222112121222112211221121211122121222111111111111111111111111", "positions_angstrom": [[5.428, 5.081, 9.768], [6.033, 1.217, 6.167], [3.886, 8.082, 8.483], [3.978, 2.572, 10.981], [1.874, 0.723, 13.829], [10.373, 7.042, 11.434], [9.774, 0.677, 9.832], [6.629, 4.048, 10.165], [4.447, 2.524, 7.893], [1.002, 2.716, 5.13], [2.731, 7.62, 14.538], [8.61, 2.545, 11.444], [8.086, 0.843, 7.852], [1.571, 8.009, 9.689], [3.244, 1.565, 8.423], [6.092, 9.52, 7.699], [0.53, 4.515, 12.072], [9.304, 9.105, 7.901], [6.905, 5.936, 5.895], [1.547, 9.244, 5.734], [5.449, 5.414, 8.146], [9.769, 4.477, 8.362], [0.288, 3.91, 7.262], [2.596, 6.413, 5.857], [5.052, 1.306, 11.358], [10.462, 9.365, 5.454], [8.053, 9.398, 10.168], [6.982, 0.121, 6.869], [4.69, 6.356, 13.154], [4.272, 4.054, 10.33], [2.14, 1.703, 5.745], [8.658, 5.134, 11.129], [5.611, 7.281, 12.12], [4.805, 9.402, 8.67], [7.857, 9.764, 5.801], [8.891, 3.356, 9.08], [2.464, 7.068, 11.985], [8.753, 5.523, 7.672], [1.642, 5.239, 5.259], [3.065, 6.541, 13.418], [5.622, 3.816, 5.994], [9.032, 7.354, 5.838], [8.516, 5.862, 6.108], [9.552, 1.216, 11.349], [4.952, 2.414, 6.343], [1.617, 0.158, 12.366], [9.152, 8.893, 6.266], [4.192, 6.049, 5.837], [2.104, 0.169, 5.193], [2.278, 7.878, 5.152], [9.487, 4.816, 5.247], [2.892, 1.956, 9.938], [0.792, 9.249, 12.026], [5.515, 5.344, 6.51], [2.284, 7.912, 8.234], [5.266, 9.579, 10.154], [2.138, 6.531, 7.412], [2.01, 1.713, 7.381], [8.736, 10.223, 8.972], [1.287, 7.872, 11.258], [10.249, 5.424, 11.064], [8.155, 3.74, 10.468], [3.814, 0.082, 8.261], [1.738, 9.137, 7.337], [0.165, 5.24, 9.502], [0.664, 1.415, 11.79], [5.427, 6.474, 10.653], [3.004, 10.279, 11.602], [4.625, 10.181, 11.485], [0.465, 4.179, 5.672], [3.65, 2.209, 5.395], [5.062, 8.872, 12.402], [7.504, 9.95, 23.55], [2.256, 2.939, 23.568], [7.711, 8.206, 19.43], [2.256, 9.944, 23.556], [4.699, 6.436, 23.617], [2.591, 8.133, 19.564], [6.128, 2.94, 22.076], [9.943, 2.943, 23.614], [7.503, 2.947, 23.544], [0.883, 9.945, 22.084], [9.945, 6.446, 23.608], [8.875, 6.499, 19.628], [0.867, 6.559, 16.372], [1.205, 1.283, 18.046], [3.821, 1.476, 17.848], [5.111, 2.979, 18.391], [7.802, 4.722, 19.46], [2.256, 6.446, 23.566], [4.699, 2.934, 23.612], [0.885, 2.946, 22.093], [2.52, 4.642, 19.6], [8.876, 2.919, 19.683], [10.268, 4.694, 21.798], [2.072, 8.341, 16.277], [2.292, 8.192, 21.604], [1.126, 10.059, 19.954], [6.44, 9.917, 19.831], [6.335, 7.854, 17.833], [7.54, 8.194, 21.599], [10.432, 6.411, 18.203], [10.266, 8.196, 21.792], [8.903, 9.897, 19.522], [2.295, 4.697, 21.611], [8.798, 8.195, 23.181], [3.548, 1.187, 23.189], [7.745, 1.144, 19.415], [3.714, 6.384, 19.916], [7.542, 4.702, 21.595], [2.601, 1.133, 19.529], [4.699, 9.937, 23.614], [1.118, 8.271, 18.221], [9.945, 9.945, 23.607], [8.795, 1.194, 23.178], [7.539, 1.195, 21.592], [0.708, 9.85, 16.264], [6.385, 6.438, 19.977], [10.267, 1.198, 21.794], [5.012, 1.188, 21.793], [3.613, 9.836, 19.395], [6.377, 3.002, 19.974], [5.017, 4.691, 21.801], [3.548, 8.186, 23.19], [1.172, 4.574, 18.097], [5.06, 6.338, 18.418], [8.795, 4.694, 23.181], [10.451, 10.036, 18.188], [6.129, 9.94, 22.082], [1.108, 2.946, 19.973], [9.199, 1.236, 17.756], [1.146, 6.379, 19.91], [2.292, 1.199, 21.604], [5.015, 8.188, 21.799], [3.826, 4.681, 17.894], [7.505, 6.446, 23.56], [6.921, 9.904, 16.113], [0.886, 6.445, 22.089], [6.134, 6.441, 22.087], [3.551, 4.688, 23.194], [10.325, 2.944, 18.308], [6.341, 4.719, 17.999], [8.696, 8.997, 14.332], [3.687, 2.958, 19.852], [3.468, 2.877, 12.469], [3.697, 2.986, 15.434], [2.586, 5.091, 13.922], [7.117, 7.265, 12.6], [7.759, 8.035, 15.912], [9.088, 8.123, 17.656], [8.167, 0.662, 14.864], [5.1, 3.359, 13.957], [5.189, 10.045, 17.619], [9.207, 4.692, 17.896], [2.245, 4.745, 16.155], [2.33, 1.166, 16.034], [1.465, 3.139, 13.391], [8.71, 8.651, 12.156], [3.477, 9.786, 16.207], [8.926, 0.333, 12.537], [0.909, 3.075, 15.604], [3.525, 7.517, 17.648], [6.422, 1.477, 17.955], [6.688, 2.104, 14.353]]}, "notes_on_the_results": {"known_limit": "Where our DFT code holds a lanthanide's 4f shell in the core, it uses pslibrary's PAW files with an added f projector. That projector was set by agreement with VASP, so a repeat in VASP isn't wholly independent. "}, "run_times": ["melt and quench of 2 cells with the learned potential PET-MAD, 64 runs (164 atoms): 1,963 to 4,196 s each on 4 vCPUs (AMD EPYC, Intel Xeon).", "r²SCAN relaxation in VASP, 128 runs (164 atoms): 984 to 3,728 s each on 16 vCPUs (AMD EPYC, Intel Xeon).", "HSE06 single point in VASP, 4 runs (164 atoms): 1,331 to 1,927 s each on 16 vCPUs (AMD EPYC, Intel Xeon)."]}